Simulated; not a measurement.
{"formula": "Li2BaNpF8", "space_group": "C2", "property": "electric field gradients and quadrupole couplings", "method": {"name": "r²SCAN+U (U = 1 eV on Np)", "program": "dft", "known_error": "In our tests on 74 crystals, none a known magnet or with a U, 83 quadrupole couplings lay typically 10% from the measured ones, but small ones can be far off, and in four salts with nearly degenerate d orbitals Fe's Mössbauer splittings were mostly 1.6 to 3 times too large."}, "notes": ["The gradients are for atoms at rest. Vzz is the tensor's principal value of largest size. A coupling is the size of eQVzz/h, for the isotope's tabulated quadrupole moment Q (Stone, IAEA, INDC(NDS)-0833, 2021). A site's number counts its element's sites in the structure's order.", "Spin–orbit coupling is left out, which can move the gradients at and beside Np. In our tests it moved some heavy elements' by next to nothing, and Bi's in Bi₂Se₃ by over half.", "The gradients are those of the magnetic state, whose order, uneven filling of the orbitals or slight distortion can give a site a gradient or an asymmetry that the structure's symmetry forbids. Where it makes a site's atoms differ, the largest is given. An NQR line leaves out the hyperfine field of that order, which would split it.", "The remaining notes are on the crystal's structure and ground state.", "The ground state's moments on neptunium are the spins alone, without the orbital moments that spin–orbit coupling brings. The real moments on neptunium, and their order, may be quite different, or they may vanish.", "With spin–orbit coupling a gap in r²SCAN+U is usually too narrow, so it needn't be nearer the real one than the gap without.", "r²SCAN+U can choose the wrong magnetic order, or give one to a crystal that really has none."], "caution": "Some of these results are doubtful; see the notes after them.", "values": {"sites": {"Li1": {"Vzz_1e21_V_per_m2": 0.058, "asymmetry": 0.27, "Vzz_axis": "at 88° to its shortest bond (to F)", "isotope": "7Li", "quadrupole_coupling_size_MHz": 0.056, "highest_NQR_line_MHz": 0.028}, "Li2": {"Vzz_1e21_V_per_m2": 0.188, "asymmetry": 0.2, "Vzz_axis": "along b", "isotope": "7Li", "quadrupole_coupling_size_MHz": 0.182, "highest_NQR_line_MHz": 0.092}, "Ba": {"Vzz_1e21_V_per_m2": -9.05, "asymmetry": 0.2, "isotope": "137Ba", "quadrupole_coupling_size_MHz": 51.7, "highest_NQR_line_MHz": 26.0}, "Np": {"Vzz_1e21_V_per_m2": null}, "F1": {"Vzz_1e21_V_per_m2": 4.69, "asymmetry": 0.35}, "F2": {"Vzz_1e21_V_per_m2": 4.14, "asymmetry": 0.71}, "F3": {"Vzz_1e21_V_per_m2": 3.69, "asymmetry": 0.85}, "F4": {"Vzz_1e21_V_per_m2": 4.77, "asymmetry": 0.27}}}, "structure": {"cell": {"a": 7.489, "b": 11.89, "c": 5.274, "beta": 134.09}, "sites": [["Li", "2a", 0, 0, 0], ["Li", "2b", 0, 0.2382, 0.5], ["Ba", "2a", 0, 0.494, 0], ["Np", "2b", 0, 0.7471, 0.5], ["F", "4c", 0.1158, 0.9019, 0.8468], ["F", "4c", 0.1649, 0.3054, 0.3826], ["F", "4c", 0.2214, 0.6789, 0.0516], ["F", "4c", 0.2278, 0.5864, 0.6052]], "relaxed_in": "r²SCAN+U (U = 1 eV on Np)", "starting_structure": "a calculated one from the Alexandria database"}, "ground_state": {"method": "r²SCAN+U", "program": "dft", "energy_above_hull_meV_per_atom": 22, "magnetic_order": "ferromagnetic", "kind_of_order_is_decided_in_this_method": false}, "notes_on_the_results": {"notes": ["In 10²¹ V/m², Vzz comes out as −8.67 (asymmetry 0.85) at Np. That isn't given as a value, since the f shell may be partly filled, and this calculation can't be relied on for which of its orbitals are filled.", "Where the asymmetry is near 1, Vzz's sign and axis say little.", "The remaining notes are on the crystal's structure and ground state.", "The magnetic order is undecided, since the lowest states are too close to rank with confidence.", "The electrons with a U may settle in several states, and this is the lowest that a search found in this cell. An order of f orbitals can distort a crystal far more here than it really does."]}, "run_times": {"this_property": ["r²SCAN+U single point with electric field gradients (12 atoms, 256 k-points, spin-polarised): 54 s on 16 vCPUs (Intel Xeon)."]}}